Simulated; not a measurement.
{"formula": "CuIn2S4", "space_group": "Imma", "property": "magnetic ground state among collinear orders", "method": {"name": "r²SCAN", "program": "dft", "known_error": "On insulators without a U in our tests, it told rightly whether a magnet has a net moment or is an antiferromagnet in 124 of 135, missed measured ordered moments by 0.4 μB on average, and gave an order to 9 of 22 that really have none. Its competing phases and elements may have used any of our builds. Put on one zero, their energies agreed within 0.13 meV per atom in nine of ten, but about one magnetic run in fifty ended in another state."}, "notes": ["The moments are spins alone, and a site's is that within a sphere whose radius is about 0.4 of its atom's shortest bond.", "A label such as S1 counts that element's sites, in the structure's order."], "caution": "Some of these results are doubtful; see the notes after them.", "values": {"magnetic_order": "antiferromagnetic", "kind_of_order_is_decided_in_this_method": true, "net_moment_μB_per_formula_unit": 0.0, "site_moments_μB": {"Cu": [0.37, -0.37], "S1": [0.13, -0.13, 0.0]}, "list_of_orders": [{"order": "spins opposed in all of the Cu–Cu pairs at 3.57 Å, all at 6.77 Å and none at 7.39 Å", "energy_meV_per_magnetic_atom": -22}, {"order": "spins opposed in all of the Cu–Cu pairs at 3.57 Å, half at 6.77 Å and all at 7.39 Å", "energy_meV_per_magnetic_atom": -22}, {"order": "the ground state's order (spins opposed in half of the Cu–Cu pairs at 3.57 Å, half at 6.77 Å and all at 7.39 Å)", "energy_meV_per_magnetic_atom": -21}, {"order": "spins opposed in all of the Cu–Cu pairs at 3.57 Å, none at 6.77 Å and none at 7.39 Å", "energy_meV_per_magnetic_atom": -13.2}, {"order": "parallel spins", "energy_meV_per_magnetic_atom": 0}]}, "structure": {"cell": {"a": 7.135, "b": 7.363, "c": 11.407}, "sites": [["Cu", "4c", 0.25, 0.25, 0.25], ["In", "4a", 0, 0, 0], ["In", "4e", 0, 0.25, 0.6467], ["S", "8h", 0, 0.0397, 0.2356], ["S", "8i", 0.2498, 0.25, 0.0036]], "relaxed_in": "r²SCAN", "starting_structure": "a calculated one from the Alexandria database"}, "ground_state": {"method": "r²SCAN", "program": "dft", "energy_above_hull_meV_per_atom": 80}, "notes_on_the_results": {"notes": ["By their coarse meshes of k-points, the list's energies can be several meV off.", "Another structure of this formula, one from the Materials Project in space group Fd-3m, lies 14 meV per atom below the crystal.", "Spins are opposed in half of the Cu–Cu pairs at 3.57 Å. The spins form (110) layers 2.6 Å apart, two up and two down.", "This is the lowest state found from 11 collinear starts. The list's distances and energies, per Cu, are from rougher runs with fewer k-points, on the structure relaxed from parallel spins. With the two compared states relaxed and with the full k-points, this state lies 29 meV per Cu below parallel spins. The order that is lowest in the list ends 9.6 meV per Cu above this one. The list leaves out further states, from −11.4 up. In the list, the states at −13.2 and 0 are metals.", "In its magnetic order, a distortion shifts atoms by up to 0.06 Å, which is averaged out in the structure that is given. Before that averaging, Cu has 6 S (4 at 2.35 to 2.39 and 2 at 2.76 to 2.86 Å).", "Without a U, the gap in r²SCAN of a compound with moments on an open d shell can be several times too narrow."]}}